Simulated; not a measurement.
{"formula": "Na3OCl", "space_group": "Pm-3m", "property": "Seebeck coefficient against doping and temperature", "of": {"carriers": "holes"}, "method": {"name": "Boltzmann equation at a constant relaxation time, on r²SCAN's bands with spin–orbit coupling", "program": "The DFT code and BoltzTraP2 26.3.1", "known_error": "In our only tests with gaps over 1 eV in r²SCAN, on three oxides and TiCoSb, whose gaps reach 2.2 eV, it fell short of all 14 measured coefficients, typically by a third."}, "notes": ["BoltzTraP2 interpolated the bands from 60 k-points that symmetry leaves distinct, and misses further points near the edges by about 1 meV.", "Each mass is that of one parabolic band with as many holes and the same conductivity or Seebeck coefficient.", "While one sign of carrier conducts, the coefficient depends on how the relaxation time changes with energy, and not on its length. The second set of values has scattering in proportion to the density of states, which in doped crystals missed measurements by more, nearly always falling short, and sometimes had the wrong sign.", "Doping only moves the Fermi level in the static crystal's bands, which is crude at 10²¹ per cm³. Phonon drag and polarons are left out, and whether the crystal can be so doped or so heated isn't calculated.", "The remaining notes are on the crystal's structure and ground state.", "The gap in r²SCAN is typically 20 to 30% too narrow, by our tests."], "caution": "Some of these results are doubtful; see the notes after them.", "structure": {"cell": {"a": 4.466}, "sites": [["Na", "3c", 0, 0.5, 0.5], ["O", "1b", 0.5, 0.5, 0.5], ["Cl", "1a", 0, 0, 0]], "relaxed_in": "r²SCAN", "starting_structure": "a measured one from the Crystallography Open Database"}, "values": {"net_doping_per_cm3": [1e+18, 1e+19, 1e+20, 1e+21], "seebeck_coefficient_microvolt_per_K": {"300 K": [817, 619, 423, 241], "600 K": [910, 712, 514, 317], "900 K": [938, 740, 542, 343]}, "seebeck_coefficient_with_scattering_by_density_of_states_microvolt_per_K": {"300 K": [708, 510, 315, 144], "600 K": [858, 660, 462, 273], "900 K": [919, 720, 522, 327]}, "conductivity_over_relaxation_time_1e18_per_ohm_m_s": {"300 K": [0.0043, 0.043, 0.43, 4.1], "600 K": [0.0034, 0.034, 0.34, 3.4], "900 K": [0.003, 0.03, 0.3, 2.9]}, "fermi_level_below_the_valence_band_top_eV": {"300 K": [-0.17, -0.11, -0.05, 0.02], "600 K": [-0.42, -0.3, -0.18, -0.06], "900 K": [-0.68, -0.5, -0.32, -0.14]}, "conductivity_mass_in_electron_masses": {"300 K": [6.5, 6.5, 6.5, 6.8], "600 K": [8.2, 8.2, 8.3, 8.4], "900 K": [9.5, 9.5, 9.5, 9.6]}, "seebeck_mass_in_electron_masses": {"300 K": [12, 12, 12, 14], "600 K": [13, 13, 13, 13], "900 K": [10, 10, 10, 10]}, "highest_power_factor_over_relaxation_time_1e10_W_per_m_K2_s": {"300 K": 24, "600 K": 34, "900 K": 34}, "doping_at_that_power_factor_per_cm3": {"300 K": 1e+21, "600 K": 1e+21, "900 K": 1e+21}, "seebeck_coefficient_at_that_power_factor_microvolt_per_K": {"300 K": 241, "600 K": 317, "900 K": 343}, "gap_of_these_bands_eV": 2.73}, "ground_state": {"method": "r²SCAN", "program": "dft", "energy_above_hull_meV_per_atom": 7, "magnetic_order": "none"}, "notes_on_the_results": {"notes": ["The holes are so heavy that they may hop rather than move in bands, which the calculation assumes.", "The bands have a gap of 2.73 eV, against a gap of 2.74 eV without spin–orbit coupling.", "Within 0.3 eV of their top, the valence bands have maxima at Γ (one valley, shared by 2 bands) and at Γ (one valley, 0.03 eV lower).", "The highest power factor is sought among the dopings of 10¹⁷ to 10²¹ per cm³ that give the coefficient the carriers' own sign, and leave the Fermi level within 0.5 eV of the gap. At 300, 600 and 900 K it is still rising at one of those limits."]}, "run_times": {"this_property": ["r²SCAN+SOC single point with band energies, 3 runs (5 atoms, 5×5×5 k-mesh): from 5 s (bands at 8 k-points) to 7 s (bands at 28 k-points) on 4 vCPUs (AMD EPYC), summing to 18 s.", "BoltzTraP2, band interpolation and Boltzmann transport (5 atoms, 4 bands, 60 irreducible k-points): 5 s on 4 vCPUs (AMD EPYC).", "BoltzTraP2, band interpolation and search for valleys (5 atoms, 4 bands, 60 irreducible k-points): 2 s on 4 vCPUs (AMD EPYC).", "Together these used 1.7 vCPU-minutes."]}}